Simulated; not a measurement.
{"series": "A free film of non-polar orthorhombic (Pbcn) HfO2 with (010) faces, at its crystal's own lattice, bare", "what_changes": "the thickness", "about": "These values are gathered from the members' own records, and the series may have further members that aren't given here. A pair of members is compared in the methods that have both. The methods disagree on it if two put it in opposite orders, each by more than any stated margin, and it's otherwise too close to tell if one is within that margin. Signs are counted likewise. A percentage is null where the mean size is within the margin. Agreement between methods doesn't show that they're right.", "quantities": [{"quantity": "the mean surface energy of its two faces, in J/m²", "methods_and_checks": ["Single points, in VASP unless another code is named, on r²SCAN+rVV10 structures that the learned potential PET-MAD searched, at 0 K with static nuclei. One-shot HSE06 is HSE06's energy and levels on r²SCAN+rVV10's orbitals, without self-consistency. r²SCAN+rVV10's bare surface energies, as means over Wulff shapes, against 17 measured on oxides, nearly all by calorimetry on powders: 28% off on average (our mark is 25%), and 7 are too large in size; the changes between them are 79% off (mark 50%), and 37 of 49 go the right way. This missed our marks. The measurements disagree too: monoclinic ZrO2 has 3.45 J/m² by its heat of solution (Radha et al., 2009), and 1.93 by that of adsorbing water (Drazin and Castro, 2015). r²SCAN+rVV10's shifts of the outer atoms, against 18 from diffraction on TiO2, Al2O3, MgO and ZnO: 64% off on average (our mark is 40%), and 12 are too large in size; 16 of 18 have the right sign. This missed our marks. A search with twice the effort, from another seed, found a lower form, by over 0.02 J/m², in 0 of 40 bare films that keep their phase. The largest gain was 0.00 J/m², or 0% of their mean surface energy. The records give the forms so found, but a film with no such start may have missed as much."], "members": [{"member": "2 layers", "r²SCAN+rVV10": 1.675, "r²SCAN": 1.474, "PBEsol": 1.363, "LDA": 1.566, "one-shot HSE06": 1.358, "HSE06": 1.354}, {"member": "4 layers", "r²SCAN+rVV10": 1.739, "r²SCAN": 1.53, "PBEsol": 1.417, "LDA": 1.619, "one-shot HSE06": 1.414, "HSE06": 1.411}, {"member": "5 layers", "r²SCAN+rVV10": 1.744, "r²SCAN": 1.533, "PBEsol": 1.422, "LDA": 1.626, "one-shot HSE06": 1.417, "HSE06": 1.414}, {"member": "6 layers", "r²SCAN+rVV10": 1.743, "r²SCAN": 1.532, "PBEsol": 1.42, "LDA": 1.624, "one-shot HSE06": 1.416, "HSE06": 1.412}, {"member": "8 layers", "r²SCAN+rVV10": 1.743, "r²SCAN": 1.531, "PBEsol": 1.419, "LDA": 1.624, "one-shot HSE06": 1.414, "HSE06": 1.411}], "agreement": {"margin": 0.02, "all methods": {"on_each_member's_sign": {"agree": 5, "disagree": 0}, "on_each_pair's_order": {"agree": 4, "disagree": 0, "too_close_to_tell": 6}}, "r²SCAN against r²SCAN+rVV10": {"on_each_member's_sign": {"agree": 5, "disagree": 0}, "on_each_pair's_order": {"agree": 4, "disagree": 0, "too_close_to_tell": 6}, "mean_difference": -0.209, "mean_absolute_difference_as_percent_of_the_mean_size": 12.1, "mean_absolute_difference_in_changes_between_members_as_percent_of_their_mean_size": 16.9}, "PBEsol against r²SCAN+rVV10": {"on_each_member's_sign": {"agree": 5, "disagree": 0}, "on_each_pair's_order": {"agree": 4, "disagree": 0, "too_close_to_tell": 6}, "mean_difference": -0.321, "mean_absolute_difference_as_percent_of_the_mean_size": 18.5, "mean_absolute_difference_in_changes_between_members_as_percent_of_their_mean_size": 17.6}, "LDA against r²SCAN+rVV10": {"on_each_member's_sign": {"agree": 5, "disagree": 0}, "on_each_pair's_order": {"agree": 4, "disagree": 0, "too_close_to_tell": 6}, "mean_difference": -0.117, "mean_absolute_difference_as_percent_of_the_mean_size": 6.8, "mean_absolute_difference_in_changes_between_members_as_percent_of_their_mean_size": 16.2}, "one-shot HSE06 against r²SCAN+rVV10": {"on_each_member's_sign": {"agree": 5, "disagree": 0}, "on_each_pair's_order": {"agree": 4, "disagree": 0, "too_close_to_tell": 6}, "mean_difference": -0.325, "mean_absolute_difference_as_percent_of_the_mean_size": 18.8, "mean_absolute_difference_in_changes_between_members_as_percent_of_their_mean_size": 18.3}, "HSE06 against r²SCAN+rVV10": {"on_each_member's_sign": {"agree": 5, "disagree": 0}, "on_each_pair's_order": {"agree": 4, "disagree": 0, "too_close_to_tell": 6}, "mean_difference": -0.328, "mean_absolute_difference_as_percent_of_the_mean_size": 19.0, "mean_absolute_difference_in_changes_between_members_as_percent_of_their_mean_size": 17.6}}}, {"quantity": "the film's energy over the compound's usual crystal, in meV per cation", "methods_and_checks": ["Single points, in VASP unless another code is named, on r²SCAN+rVV10 structures that the learned potential PET-MAD searched, at 0 K with static nuclei. One-shot HSE06 is HSE06's energy and levels on r²SCAN+rVV10's orbitals, without self-consistency. r²SCAN+rVV10's bare surface energies, as means over Wulff shapes, against 17 measured on oxides, nearly all by calorimetry on powders: 28% off on average (our mark is 25%), and 7 are too large in size; the changes between them are 79% off (mark 50%), and 37 of 49 go the right way. This missed our marks. The measurements disagree too: monoclinic ZrO2 has 3.45 J/m² by its heat of solution (Radha et al., 2009), and 1.93 by that of adsorbing water (Drazin and Castro, 2015). r²SCAN+rVV10's shifts of the outer atoms, against 18 from diffraction on TiO2, Al2O3, MgO and ZnO: 64% off on average (our mark is 40%), and 12 are too large in size; 16 of 18 have the right sign. This missed our marks. A search with twice the effort, from another seed, found a lower form, by over 0.02 J/m², in 0 of 40 bare films that keep their phase. The largest gain was 0.00 J/m², or 0% of their mean surface energy. The records give the forms so found, but a film with no such start may have missed as much."], "members": [{"member": "2 layers", "r²SCAN+rVV10": 1453.2, "r²SCAN": 1265.8, "PBEsol": 1217.8, "LDA": 1430.7, "one-shot HSE06": 1146.1, "HSE06": 1143.3}, {"member": "4 layers", "r²SCAN+rVV10": 812.4, "r²SCAN": 701.6, "PBEsol": 697.0, "LDA": 829.1, "one-shot HSE06": 628.1, "HSE06": 626.8}, {"member": "5 layers", "r²SCAN+rVV10": 675.6, "r²SCAN": 580.8, "PBEsol": 585.7, "LDA": 702.4, "one-shot HSE06": 516.4, "HSE06": 515.5}, {"member": "6 layers", "r²SCAN+rVV10": 582.7, "r²SCAN": 499.0, "PBEsol": 509.7, "LDA": 615.6, "one-shot HSE06": 440.9, "HSE06": 440.1}, {"member": "8 layers", "r²SCAN+rVV10": 467.2, "r²SCAN": 397.4, "PBEsol": 415.5, "LDA": 507.8, "one-shot HSE06": 346.7, "HSE06": 346.2}], "agreement": {"margin": 3.0, "all methods": {"on_each_member's_sign": {"agree": 5, "disagree": 0}, "on_each_pair's_order": {"agree": 10, "disagree": 0}}, "r²SCAN against r²SCAN+rVV10": {"on_each_member's_sign": {"agree": 5, "disagree": 0}, "on_each_pair's_order": {"agree": 10, "disagree": 0}, "mean_difference": -109.0, "mean_absolute_difference_as_percent_of_the_mean_size": 13.7, "mean_absolute_difference_in_changes_between_members_as_percent_of_their_mean_size": 11.9}, "PBEsol against r²SCAN+rVV10": {"on_each_member's_sign": {"agree": 5, "disagree": 0}, "on_each_pair's_order": {"agree": 10, "disagree": 0}, "mean_difference": -113.0, "mean_absolute_difference_as_percent_of_the_mean_size": 14.2, "mean_absolute_difference_in_changes_between_members_as_percent_of_their_mean_size": 18.6}, "LDA against r²SCAN+rVV10": {"on_each_member's_sign": {"agree": 5, "disagree": 0}, "on_each_pair's_order": {"agree": 10, "disagree": 0}, "mean_difference": 18.9, "mean_absolute_difference_as_percent_of_the_mean_size": 3.5, "mean_absolute_difference_in_changes_between_members_as_percent_of_their_mean_size": 6.5}, "one-shot HSE06 against r²SCAN+rVV10": {"on_each_member's_sign": {"agree": 5, "disagree": 0}, "on_each_pair's_order": {"agree": 10, "disagree": 0}, "mean_difference": -183.0, "mean_absolute_difference_as_percent_of_the_mean_size": 22.9, "mean_absolute_difference_in_changes_between_members_as_percent_of_their_mean_size": 18.9}, "HSE06 against r²SCAN+rVV10": {"on_each_member's_sign": {"agree": 5, "disagree": 0}, "on_each_pair's_order": {"agree": 10, "disagree": 0}, "mean_difference": -184.0, "mean_absolute_difference_as_percent_of_the_mean_size": 23.0, "mean_absolute_difference_in_changes_between_members_as_percent_of_their_mean_size": 19.1}}}, {"quantity": "the film's gap, in eV", "methods_and_checks": ["Single points, in VASP unless another code is named, on r²SCAN+rVV10 structures that the learned potential PET-MAD searched, at 0 K with static nuclei. One-shot HSE06 is HSE06's energy and levels on r²SCAN+rVV10's orbitals, without self-consistency. The crystals' ionisation energies in HSE06, one-shot or self-consistent, against 9 from photoemission on oxides and GaN: 7% off on average (our mark is 10%), and 3 are too large in size; the changes between them are 71% off (mark 50%), and 24 of 27 go the right way. This missed our marks. A search with twice the effort, from another seed, found a lower form, by over 0.02 J/m², in 0 of 40 bare films that keep their phase. The largest gain was 0.00 J/m², or 0% of their mean surface energy. The records give the forms so found, but a film with no such start may have missed as much. One-shot gaps are wider than self-consistent ones by 10% in TiO2, 32% in CeO2, and within 5% of them in our other compounds that had both."], "members": [{"member": "2 layers", "r²SCAN+rVV10": 4.52, "one-shot HSE06": 5.77, "HSE06": 5.66}, {"member": "4 layers", "r²SCAN+rVV10": 4.61, "one-shot HSE06": 5.86, "HSE06": 5.75}, {"member": "5 layers", "r²SCAN+rVV10": 4.65, "one-shot HSE06": 5.9, "HSE06": 5.78}, {"member": "6 layers", "r²SCAN+rVV10": 4.66, "one-shot HSE06": 5.91, "HSE06": 5.79}, {"member": "8 layers", "r²SCAN+rVV10": 4.66, "one-shot HSE06": 5.91, "HSE06": 5.8}], "agreement": {"margin": 0.05, "all methods": {"on_each_member's_sign": {"agree": 5, "disagree": 0}, "on_each_pair's_order": {"agree": 4, "disagree": 0, "too_close_to_tell": 6}}, "one-shot HSE06 against r²SCAN+rVV10": {"on_each_member's_sign": {"agree": 5, "disagree": 0}, "on_each_pair's_order": {"agree": 4, "disagree": 0, "too_close_to_tell": 6}, "mean_difference": 1.25, "mean_absolute_difference_as_percent_of_the_mean_size": 27.1, "mean_absolute_difference_in_changes_between_members_as_percent_of_their_mean_size": 0.0}, "HSE06 against r²SCAN+rVV10": {"on_each_member's_sign": {"agree": 5, "disagree": 0}, "on_each_pair's_order": {"agree": 4, "disagree": 0, "too_close_to_tell": 6}, "mean_difference": 1.14, "mean_absolute_difference_as_percent_of_the_mean_size": 24.6, "mean_absolute_difference_in_changes_between_members_as_percent_of_their_mean_size": 9.1}}}, {"quantity": "the crystal's ionisation energy through the film's faces, as their mean, in eV", "methods_and_checks": ["Single points, in VASP unless another code is named, on r²SCAN+rVV10 structures that the learned potential PET-MAD searched, at 0 K with static nuclei. One-shot HSE06 is HSE06's energy and levels on r²SCAN+rVV10's orbitals, without self-consistency. The crystals' ionisation energies in HSE06, one-shot or self-consistent, against 9 from photoemission on oxides and GaN: 7% off on average (our mark is 10%), and 3 are too large in size; the changes between them are 71% off (mark 50%), and 24 of 27 go the right way. This missed our marks. A search with twice the effort, from another seed, found a lower form, by over 0.02 J/m², in 0 of 40 bare films that keep their phase. The largest gain was 0.00 J/m², or 0% of their mean surface energy. The records give the forms so found, but a film with no such start may have missed as much. One-shot gaps are wider than self-consistent ones by 10% in TiO2, 32% in CeO2, and within 5% of them in our other compounds that had both."], "members": [{"member": "2 layers", "r²SCAN+rVV10": 7.87, "one-shot HSE06": 8.62, "HSE06": 8.61}, {"member": "4 layers", "r²SCAN+rVV10": 7.89, "one-shot HSE06": 8.63, "HSE06": 8.61}, {"member": "5 layers", "r²SCAN+rVV10": 7.83, "one-shot HSE06": 8.58, "HSE06": 8.55}, {"member": "6 layers", "r²SCAN+rVV10": 7.83, "one-shot HSE06": 8.58, "HSE06": 8.55}, {"member": "8 layers", "r²SCAN+rVV10": 7.82, "one-shot HSE06": 8.56, "HSE06": 8.53}], "agreement": {"margin": 0.05, "all methods": {"on_each_member's_sign": {"agree": 5, "disagree": 0}, "on_each_pair's_order": {"agree": 1, "disagree": 0, "too_close_to_tell": 9}}, "one-shot HSE06 against r²SCAN+rVV10": {"on_each_member's_sign": {"agree": 5, "disagree": 0}, "on_each_pair's_order": {"agree": 1, "disagree": 0, "too_close_to_tell": 9}, "mean_difference": 0.746, "mean_absolute_difference_as_percent_of_the_mean_size": 9.5, "mean_absolute_difference_in_changes_between_members_as_percent_of_their_mean_size": null}, "HSE06 against r²SCAN+rVV10": {"on_each_member's_sign": {"agree": 5, "disagree": 0}, "on_each_pair's_order": {"agree": 3, "disagree": 0, "too_close_to_tell": 7}, "mean_difference": 0.722, "mean_absolute_difference_as_percent_of_the_mean_size": 9.2, "mean_absolute_difference_in_changes_between_members_as_percent_of_their_mean_size": null}}}, {"quantity": "the mean surface stress, in N/m", "methods_and_checks": ["Single points, in VASP unless another code is named, on r²SCAN+rVV10 structures that the learned potential PET-MAD searched, at 0 K with static nuclei. One-shot HSE06 is HSE06's energy and levels on r²SCAN+rVV10's orbitals, without self-consistency. It hasn't been checked against measurements. A search with twice the effort, from another seed, found a lower form, by over 0.02 J/m², in 0 of 40 bare films that keep their phase. The largest gain was 0.00 J/m², or 0% of their mean surface energy. The records give the forms so found, but a film with no such start may have missed as much."], "members": [{"member": "2 layers", "r²SCAN+rVV10": 2.17}, {"member": "4 layers", "r²SCAN+rVV10": 2.21}, {"member": "5 layers", "r²SCAN+rVV10": 2.24}, {"member": "6 layers", "r²SCAN+rVV10": 2.26}, {"member": "8 layers", "r²SCAN+rVV10": 2.25}]}]}